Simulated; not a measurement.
{"formula": "Sc3Co2Ni", "space_group": "P4/mmm", "property": "optical response and colour of a metal", "method": {"name": "r²SCAN", "program": "dft", "known_error": "In our tests on 21 metals, its reflectance near 633 nm missed the measured one by 4 percentage points in the median, but by 19 to 28 in copper, TiN and AuAl₂, and in an earlier test by 38 in VN."}, "notes": ["The spectrum is that of independent particles, without local fields or spin–orbit coupling. The free electrons' damping isn't calculated, but taken as 0.1 eV. The transitions between bands are smeared by 0.1 eV, and their lifetimes, which would smooth peaks and dips, are left out.", "A reflectance is a flat surface's at normal incidence, and the colour is that of its mirror reflection in daylight. They and ε are means over polarisations. The film is free-standing and has that mean ε, and the sunlight is AM1.5G. The sphere is far smaller than the wavelength, and a value for a range is a mean over photon energy. The dip is the lowest clear local minimum from 390 to 750 nm, and its place is only rough.", "These are the figures of the magnetic order that is given, and can change much with that order. The plasma energy and colour can be far off if the moments are false.", "The lowest plasmon is taken as the first energy at which ε₁ rises through zero with an ε₂ under 2, or under 5 if that zero is sharp. The strongest peak of energy loss can lie far higher. Over 8 eV ε₁ often grazes zero, so the plasmon can be many eV wide, and another zero could have counted. Its energy hasn't been tested against measurement.", "The remaining notes are on the crystal's structure and ground state.", "r²SCAN can give a metal moments that are too large, or that the real one lacks, and can choose the wrong order."], "structure": {"cell": {"a": 3.153, "c": 9.383}, "sites": [["Sc", "1a", 0, 0, 0], ["Sc", "2g", 0, 0, 0.3309], ["Co", "2h", 0.5, 0.5, 0.1698], ["Ni", "1d", 0.5, 0.5, 0.5]], "relaxed_in": "r²SCAN", "starting_structure": "a calculated one from the Alexandria database"}, "values": {"unscreened_plasma_energy_of_free_electrons_eV": 4.82, "least_unscreened_plasma_energy_over_polarisations_eV": 4.53, "polarisation_of_plasmon_and_onset": "none, as they are those of the mean ε", "lowest_plasmon_eV": 13.59, "interband_onset_eV": null, "reflectance_percent": {"450 nm": 46, "550 nm": 41, "633 nm": 43, "650 nm": 44}, "permittivity_at_633_nm": {"ε1": 2.6, "ε2": 13}, "dip_in_reflectance": {"wavelength_nm": 560, "reflectance_percent": 41}, "interband_ε2": {"0.5 eV": 17, "0.75 eV": 18, "1 eV": 21, "1.25 eV": 17, "1.5 eV": 15, "2 eV": 12, "3 eV": 16, "5 eV": 9.8}, "colour_CIELAB": {"L*": 71, "a*": 2, "b*": -4, "C*": 4}, "sunlight_absorbed_by_an_opaque_piece_percent": 48, "daylight_through_a_10_nm_film_percent": 33, "width_of_hyperbolic_range_eV": 0.0, "absorption_of_a_small_sphere_in_water_um2_per_um3": {"400 to 700 nm": 14, "700 to 1350 nm": 7.9}, "mean_interband_ε2_from_800_to_2500_nm": 18}, "ground_state": {"method": "r²SCAN", "program": "dft", "energy_above_hull_meV_per_atom": 0, "magnetic_order": "ferromagnetic"}, "notes_on_the_results": {"notes": ["The free electrons' plasma energy is 4.82 eV (5.0 across c and 4.5 along c). The mean ε₁ first rises through zero at 1.43 eV, but with an ε₂ of 16 that is too damped to count as a plasmon. The lowest zero that is sharp, or has little loss, is the plasmon at 13.59 eV.", "Up to 8 eV, the mean ε₂ of the transitions between bands has local peaks of 21 at 1.0 eV, 16 at 2.9 eV and 4.4 at 7.3 eV. It is already over 1 at 0.3 eV, the lowest energy that is looked at, so no onset is given. A clear window, in which it stays under 1 just above the plasmon, is looked for only where the plasmon lies under 5 eV.", "At 633 nm, by axis, ε is 4.3 + 12i across c and −0.93 + 15i along c. Depending on the polarisation, it reflects 40% across c and 50% along c, a contrast of 11 points by the unrounded values.", "The absorption of a small sphere of it in water has no strong, clear peak between 0.5 and 5 eV, but rises to 52 μm² per μm³ by 5 eV. The sphere's plasmon needs ε₁ near −3.5 and a small ε₂.", "From 0.99 eV to 1.53 eV, ε₁ is negative for one polarisation and positive for another, and that is the widest of several such stretches. But to count as hyperbolic it has to be larger in size than ε₂ in both, and no such range is 0.05 eV wide. Within that stretch it comes nearest at 1.41 eV, where ε is −2.9 + 14i across c and 4.5 + 21i along c."]}, "run_times": {"this_property": ["r²SCAN single point with independent-particle optics (6 atoms, 968 k-points, 484-point k-mesh for the optics, 105 bands, k·p interpolation between the k-points, spin-polarised): 1.9 min on 4 vCPUs (AMD EPYC)."]}}